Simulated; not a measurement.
{"formula": "La3Ni7Ga2", "space_group": "R-3m", "property": "orbital make-up of the electronic states", "method": {"name": "r²SCAN, with Löwdin's projections of the states", "program": "our DFT code", "known_error": "In our tests on 61 crystals, our DFT code and VASP agreed within 0.05 eV on a centre and 1 point on a share nine times in ten, but another choice of orbitals often changes a share by 10 to 60% of itself, and typically moves a centre by 0.1 eV, or by 0.3 for an early metal's d and 0.7 for a metal's p."}, "notes": ["Our DFT code projects the states on free atoms' orbitals, made orthogonal by Löwdin's method, and our own script averages over energy, so counts and shares are approximate.", "A shell's centre is the mean energy of the middle 80% of its filled states, over all its element's atoms, and its marks are the means around their 10% and 90% points. Its count includes its share of the bonds, so a formally empty shell has one too.", "Energies are from the Fermi level, and states are counted down to −12 eV, or −17 for La 5d, Ga 4s and Ga 4p. A shell may have gaps between its marks, so its centre is a mean and needn't be a level. Weight in a distant band can pull a mark far out, and the centre too.", "Densities of states are of both spins, and are converged to about 5%, except beside narrow peaks and in dips. Those at the Fermi level are averaged over about 0.1 eV, so beside a steep edge they take in its tail.", "The rest of the states lies in shells that aren't named, such as most elements' outer s, or in no orbital, as between the atoms. Most metals' empty p shells aren't projected on, so their neighbours' counts and shares take in part of that weight.", "The d shell of La is wide enough to take in part of the neighbours' states, so its weight in the filled states and at the Fermi level can be too high.", "The f shell of La is empty in the free atom, so its count is mixed in from other states, and its weight in the filled states and at the Fermi level depends much on the projection."], "structure": {"cell": {"a": 5.248, "c": 24.08}, "sites": [["La", "3a", 0, 0, 0], ["La", "6c", 0, 0, 0.1432], ["Ni", "3b", 0, 0, 0.5], ["Ni", "18h", 0.1593, 0.8407, 0.4137], ["Ga", "6c", 0, 0, 0.329]], "relaxed_in": "r²SCAN", "starting_structure": "a calculated one from the Alexandria database"}, "values": {"filled_shells": {"La 5d": {"electrons_per_atom": 2.5, "centre_eV": -2.59, "lower_mark_eV": -5.8, "upper_mark_eV": -0.5}, "La 4f": {"electrons_per_atom": 0.2, "centre_eV": -1.77, "lower_mark_eV": -3.5, "upper_mark_eV": -0.3}, "Ni 3d": {"electrons_per_atom": 8.8, "centre_eV": -1.92, "lower_mark_eV": -3.1, "upper_mark_eV": -0.9}, "Ga 4s": {"electrons_per_atom": 1.2, "centre_eV": -6.94, "lower_mark_eV": -9.0, "upper_mark_eV": -2.5}, "Ga 4p": {"electrons_per_atom": 2.3, "centre_eV": -3.35, "lower_mark_eV": -6.5, "upper_mark_eV": -0.7}}, "states_at_the_fermi_level_per_eV_per_atom": 0.46, "mean_states_per_eV_per_atom_in_ranges_from_the_fermi_level": {"−1.5 to 0 eV": 1.42, "−0.3 to 0 eV": 0.57, "0 to 0.3 eV": 0.47, "0 to 1.5 eV": 0.71}, "shares_at_the_fermi_level_percent": {"Ni 3d": 48, "La 5d": 24, "Ga 4p": 11, "La 4f": 3, "Ga 4s": 1, "the rest": 13}, "states_at_the_fermi_level_per_eV_per_atom_of_its_element": {"La 5d": 0.44, "La 4f": 0.059, "Ni 3d": 0.38, "Ga 4s": 0.014, "Ga 4p": 0.29}}, "ground_state": {"method": "r²SCAN", "program": "our DFT code", "energy_above_hull_meV_per_atom": 43, "magnetic_order": "none"}, "notes_on_the_results": {"notes": ["Within 1.5 eV of the Fermi level the density of states, per eV and atom and averaged over about 0.1 eV, is highest (3.57) at −1.30 eV. It stays above half of that from −2.73 to −1.12 eV, which reaches beyond those 1.5 eV. Within 1.5 eV of the Fermi level it is lowest (0.44) at +0.05 eV."]}, "run_times": {"this_property": ["Our DFT code, r²SCAN single point with density of states (12 atoms, 8×8×8 k-mesh, 15×15×15 k-mesh for the density of states): 32 s on 16 vCPUs (AMD EPYC)."]}}